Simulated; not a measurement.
{"formula": "Hf2Ga2Al", "space_group": "C2/m", "property": "relaxed structure and formation energy", "method": {"name": "r²SCAN", "program": "dft", "known_error": "On alloys and other crystals with few anions or none in our tests, it missed measured formation enthalpies by 0.05 eV per atom and volumes by 1.5% on average. Its competing phases and elements may have used any of our builds. Put on one zero, their energies agreed within 0.13 meV per atom in nine of ten, but about one magnetic run in fifty ended in another state."}, "notes": ["A learned potential took the relaxation's first steps, and DFT finished it. No distortion of lower symmetry was looked for, except any that an order of spins or orbitals brings, so the crystal may be unstable against one.", "The values with spin–orbit coupling rest on a further run, with no atom moved. All the others leave it out.", "The hull is built from a list of measured and predicted phases of these elements, in the same method. Most of those were relaxed by a learned potential and then loosely by DFT, which in a few left the potential's cell as it was.", "In our tests the cohesive energies of 22 transition metals missed by 0.4 eV per atom on average, and a compound carries its elements' errors in proportion.", "The states at the Fermi level are averaged over about 0.1 eV.", "A label such as Hf1 counts that element's sites, in the structure's order.", "The formation energy is relative to hcp Hf, α-Ga and fcc Al."], "structure": {"cell": {"a": 10.269, "b": 3.933, "c": 9.745, "beta": 115.94}, "sites": [["Hf", "4i", 0.0132, 0, 0.1815], ["Hf", "4i", 0.1921, 0, 0.6093], ["Ga", "4i", 0.3642, 0, 0.9396], ["Ga", "4i", 0.4611, 0, 0.6031], ["Al", "4i", 0.2936, 0, 0.1693]], "relaxed_in": "r²SCAN", "before_relaxation": {"source": "a calculated one from the Alexandria database", "space_group": "C2/m", "cell": {"a": 10.345, "b": 3.942, "c": 9.818, "beta": 115.71}, "sites": [["Hf", "4i", 0.0139, 0, 0.1818], ["Hf", "4i", 0.1924, 0, 0.6094], ["Ga", "4i", 0.3639, 0, 0.9402], ["Ga", "4i", 0.4601, 0, 0.6028], ["Al", "4i", 0.2952, 0, 0.1713]]}}, "values": {"formation_energy_eV_per_atom": -0.535, "energy_above_hull_meV_per_atom": 32, "cohesive_energy_eV_per_atom": 4.93, "band_gap_eV": 0.0, "states_at_fermi_level_per_eV_per_atom": 0.4, "unenhanced_sommerfeld_coefficient_mJ_per_K2_per_mol_of_atoms": 0.94, "density_g_per_cm3": 9.82, "volume_Å3_per_atom": 17.7, "magnetic_order": "none", "formation_energy_with_spin_orbit_eV_per_atom": -0.535, "band_gap_with_spin_orbit_eV": 0.0, "states_at_fermi_level_with_spin_orbit_per_eV_per_atom": 0.41, "dimensions_of_bonding": 3, "is_polar": false, "nearest_neighbours_Å": {"Ga–Al": 2.47, "Ga–Ga": 2.47, "Hf–Ga": 2.79}, "neighbours": {"Hf1": "6 Ga (2 at 2.80, 2 at 2.85 and 2 at 2.93 Å), 3 Al (1 at 2.93 and 2 at 2.96 Å) and 5 Hf (3 at 3.43, 1 at 3.52 and 1 at 3.75 Å) [1 more Al at 3.49 Å]", "Hf2": "6 Ga (3 at 2.79, 1 at 2.92 and 2 at 3.06 Å), 2 Al at 2.87 Å and 7 Hf at 3.43 to 3.75 Å", "Ga1": "3 Al (2 at 2.47 and 1 at 2.64 Å), 1 Ga at 2.51 Å and 5 Hf (2 at 2.85, 1 at 2.92 and 2 at 2.93 Å)", "Ga2": "1 Ga at 2.47 Å, 1 Al at 2.53 Å and 7 Hf (3 at 2.79, 2 at 2.80 and 2 at 3.06 Å)", "Al": "4 Ga (2 at 2.47, 1 at 2.53 and 1 at 2.64 Å) and 5 Hf (2 at 2.87, 1 at 2.93 and 2 at 2.96 Å)"}, "shortest_distances_of_other_pairs_Å": {"Al–Al": 3.6}, "lowest_mixture_of_other_formulas": [{"formula": "Hf2Ga3", "space_group": "Fdd2", "share_of_atoms": 0.5, "formation_energy_eV_per_atom": -0.561, "structure_is_from": "the Materials Project"}, {"formula": "HfAl2", "space_group": "P6_3/mmc", "share_of_atoms": 0.3, "formation_energy_eV_per_atom": -0.512, "structure_is_from": "the Materials Project"}, {"formula": "HfGa", "space_group": "I4_1/amd", "share_of_atoms": 0.2, "formation_energy_eV_per_atom": -0.604, "structure_is_by_analogy": true}], "energy_above_that_mixture_meV_per_atom": 20}, "notes_on_the_results": {"notes": ["The crystal lies 32 meV per atom above another structure of this formula, one from OQMD in space group Fdd2. That structure has a formation energy of −0.566 eV per atom and 17.5 Å³ per atom, and is listed with 10 atoms in its primitive cell. On its own mesh of k-points, that structure's gap is zero in r²SCAN.", "The HfGa in the mixture lies 29 meV per atom below a measured form, which is in space group Pbcm (COD 1522450).", "No lower state came from starting with parallel spins."]}, "run_times": {"relaxation_and_ground_state": ["The learned potential PET-MAD, first guess at the structure, which DFT may not use (10 atoms): 7 s on 4 vCPUs (AMD EPYC).", "r²SCAN single point, 2 runs (10 atoms): 10 s (64 k-points, spin-polarised) and 17 s (200 k-points, light settings) on 4 vCPUs.", "r²SCAN single point, 3 runs (10 atoms): from 9 s (200 k-points, spin-polarised, light settings) to 13 s (540 k-points) on 16 vCPUs, summing to 31 s.", "r²SCAN relaxation (10 atoms, 240 k-points, 5 steps): 28 s on 16 vCPUs (Intel Xeon).", "r²SCAN single point with band energies (10 atoms, 288 k-points, bands at 346 k-points): 16 s on 16 vCPUs (Intel Xeon).", "r²SCAN single point with density of states (10 atoms, 135 k-points, 1,080-point k-mesh for the density of states): 18 s on 16 vCPUs (Intel Xeon).", "r²SCAN+SOC single point with density of states (10 atoms, 135 k-points, 1,080-point k-mesh for the density of states): 49 s on 16 vCPUs (Intel Xeon).", "Together these used 40 vCPU-minutes."]}}